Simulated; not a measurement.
{"formula": "Sc4N2S3", "space_group": "C2/m", "property": "orbital make-up of the electronic states", "method": {"name": "r²SCAN, with Löwdin's projections of the states", "program": "our DFT code", "known_error": "In our tests on 61 crystals, our DFT code and VASP agreed within 0.05 eV on a centre and 1 point on a share nine times in ten, but another choice of orbitals often changes a share by 10 to 60% of itself, and typically moves a centre by 0.1 eV, or by 0.3 for an early metal's d and 0.7 for a metal's p."}, "notes": ["Our DFT code projects the states on free atoms' orbitals, made orthogonal by Löwdin's method, and our own script averages over energy, so counts and shares are approximate.", "A shell's centre is the mean energy of the middle 80% of its filled states, over all its element's atoms, and its marks are the means around their 10% and 90% points. Its count includes its share of the bonds, so a formally empty shell has one too.", "What a shell has below the lowest energy that is counted, as in the 2s bands of N, O and F, is left out, so its count can be short.", "Energies are from the valence-band top, and states are counted down to −12 eV. A shell may have gaps between its marks, so its centre is a mean and needn't be a level. Weight in a distant band can pull a mark far out, and the centre too.", "The shares of the highest filled and the lowest empty state are means over any states that are degenerate with them. Those within 0.3 eV can differ, since a flatter band nearby can outweigh that state.", "The rest of the states lies in shells that aren't named, such as most elements' outer s, or in no orbital, as between the atoms. Most metals' empty p shells aren't projected on, so their neighbours' counts and shares take in part of that weight.", "The d shell of Sc is wide enough to take in part of the neighbours' states, so its weight in the filled states can be too high.", "The remaining notes are on the crystal's structure and ground state.", "The gap in r²SCAN is typically 20 to 30% too narrow, by our tests."], "structure": {"cell": {"a": 12.094, "b": 3.582, "c": 9.165, "beta": 127.75}, "sites": [["Sc", "4i", 0.2345, 0, 0.3511], ["Sc", "4i", 0.4386, 0, 0.1515], ["N", "4i", 0.3597, 0, 0.6346], ["S", "2a", 0, 0, 0], ["S", "4i", 0.1741, 0, 0.7803]], "relaxed_in": "r²SCAN", "starting_structure": "a calculated one from the Materials Project"}, "values": {"filled_shells": {"Sc 3d": {"electrons_per_atom": 1.4, "centre_eV": -2.21, "lower_mark_eV": -4.0, "upper_mark_eV": -1.0}, "N 2p": {"electrons_per_atom": 4.2, "centre_eV": -1.67, "lower_mark_eV": -3.0, "upper_mark_eV": -0.7}, "S 3p": {"electrons_per_atom": 4.9, "centre_eV": -2.57, "lower_mark_eV": -4.1, "upper_mark_eV": -0.9}}, "shares_within_0.3_eV_of_the_valence_band_top_percent": {"N 2p": 46, "S 3p": 41, "Sc 3d": 10, "the rest": 2}, "shares_within_0.3_eV_of_the_conduction_band_bottom_percent": {"Sc 3d": 80, "S 3p": 10, "N 2p": 3, "the rest": 7}, "shares_of_the_highest_filled_state_percent": {"N 2p": 52, "S 3p": 39, "Sc 3d": 7, "the rest": 2}, "shares_of_the_lowest_empty_state_percent": {"Sc 3d": 78, "S 3p": 10, "N 2p": 4, "the rest": 7}}, "ground_state": {"method": "r²SCAN", "program": "our DFT code", "energy_above_hull_meV_per_atom": 43, "magnetic_order": "none"}, "run_times": {"this_property": ["Our DFT code, r²SCAN single point with density of states (9 atoms, 8×8×8 k-mesh, 17×17×17 k-mesh for the density of states): 52 s on 16 vCPUs (AMD EPYC)."]}}